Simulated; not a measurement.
{"title": "On bare bixbyite Y₂O₃(111), SO₂Cl₂ hands one Cl to one Y atom, while the rest of it bonds to an O atom", "sort": "barrier of a ligand's transfer to an oxide", "process": "A model of a step in thermal atomic layer etching. Materials and reagents are varied systematically, so this pair needn't be a known or workable etch.", "equation": "O* + SO₂Cl₂ → O–SO₂Cl* + Cl*", "notation": "A star marks what is bound to the surface. Each gas is the one written molecule, though some would condense or form dimers, as those of Al and Ga do strongly.", "surface": "bare bixbyite Y₂O₃(111). The reacting atom is one of the top Y atoms, chosen for its low coordination. It starts with 5 O as neighbours. Only paths that hand the ligand to that atom were searched.", "series": [{"series": "On oxides, SO₂Cl₂ hands one Cl to a metal atom, while the rest of it bonds to an O atom", "what_changes": "the surface", "here": "bare bixbyite Y₂O₃(111)"}, {"series": "On the (111) face of a bixbyite oxide, SO₂Cl₂ hands one Cl to a metal atom, while the rest of it bonds to an O atom", "what_changes": "the compound", "here": "Y₂O₃"}, {"series": "On bare bixbyite Y₂O₃(111), a reagent hands one Cl to one Y atom, while the rest of it bonds to an O atom", "what_changes": "the reagent", "here": "SO₂Cl₂"}], "method": {"slab": "The slab was cut from the bulk crystal, with 3 trilayers, of which the lowest is held. Its back is bare and relaxed. For this record DFT relaxed all but the 40 held atoms of the slab's 120 (Y₄₈O₇₂), in a periodic cell of 14.97 by 14.97 Å at 120° (1.94 nm²) that is 25 Å high.", "dft": "Plane-wave PAW DFT, with a cutoff of 540 eV (around which the plane waves fade out), the Γ point alone, Gaussian smearing of 0.02 eV and a dipole correction. Each gas is one molecule in a box, at the same cutoff. Structures were converged on r²SCAN+rVV10's own forces, to 0.03 eV/Å unless a doubt says otherwise, by our optimiser, in which a learned potential only chooses the next point. Each energy is then a single point with a search for lower electronic states, magnetic ones included. The values in HSE06-D3(BJ), rev-vdW-DF2, RPBE and ωB97M-V are such single points on r²SCAN+rVV10's structures, and not those methods' own minima or saddles. RPBE has no dispersion term, so can put a state that dispersion binds, as it does a large adsorbed molecule, far too high.", "search": "Paths were searched with the potential PET-MAD (PET-MAD-S 1.6, learned from r²SCAN without spin), with D3(BJ) added. From 16 choices of reacting atoms it relaxed 195 poses with the bonds half made, tried to climb from 14 of them to saddles, and drove the bonds from 52 other starts, and found 1 path. The choices were of these sorts: S goes to a bridging O of the same Y atom; S goes to a bridging O that isn't bonded to that Y atom. One of the lowest paths was then tried in DFT. Each saddle has a negative curvature in DFT, and was followed down on both sides. A lower path, or another reaction altogether, may exist. The chosen path began with the reagent's centre already on the anion, so DFT also sought the way there, by drawing that bond apart.", "zero_point_terms": "They are harmonic, from the vibrations of 15 atoms at and around the reacting bonds, with all the others held.", "warnings": "The optimiser's points go through the program's interface for dynamics, which can warn of a trajectory's energy whenever the search jumps to an unrelated structure. A real change of electronic state at a given structure shows against its single point, and is then listed as a doubt."}, "known_errors": ["This sort of step hasn't been checked against measurements on surfaces.", "A search with twice the effort and another seed led DFT to a highest saddle or a product over 0.1 eV lower in 8 of 28 repeated cases (by up to 1.19 eV), and to another sort of outcome in 3. On bare oxides alone, it found a lower one in 4 of 7. A finer k-mesh changed 14 cases' energies by 0.003 eV on average (0.4% of their mean size), and by at most 0.01.", "Molecules and crystals passed our check of the changes between like cases, against measured or tabulated enthalpies, which include the vibrations that these energies lack. r²SCAN+rVV10's mean errors, with their shares of the enthalpies' mean size, were 0.17 eV (5%) for 19 sublimations of halides, 0.10 eV (9%) for 13 gaseous dimers and adducts, 0.31 eV (33%) for 9 gas reactions that each exchange two to four F for Cl (half of it from InF₃ alone) and 0.33 eV (35%) for 4 reactions that form gaseous acetylacetonates. In the first two groups its values mostly lie above the enthalpies. On r²SCAN+rVV10's structures the four shares were 4, 8, 50 and 52% in HSE06-D3(BJ); 11, 10, 39 and 46% in rev-vdW-DF2; 43, 42, 41 and 53% in RPBE; 4, 5, 35 and 24% in ωB97M-V.", "Energies are electronic ones, extrapolated to no smearing, with no zero-point, thermal or entropy terms and no spin–orbit coupling. They hold for this slab and coverage, and the slab's size wasn't varied for this case.", "Products in which the halogen has also taken the site of one of the surface's O weren't sought, so the series leave out the few that turned up. "], "doubts": ["Some of these results are doubtful; see the notes after them."], "reacting_bonds": {"site_and_mechanism": "S goes to a bridging O that isn't bonded to that Y atom", "bonds_to_form": ["Cl125–Y106", "S121–O110"], "bonds_to_break": ["S121–Cl125"]}, "outcome": "One saddle was found on the path.", "values": [{"quantity": "barrier, for a later part of the step", "definition": "The energy of the saddle less that of the path's start.", "eV": {"r²SCAN+rVV10": 0.29, "HSE06-D3(BJ)": 0.34, "rev-vdW-DF2": 0.29, "RPBE": 0.35, "ωB97M-V": 0.37}, "agreement": "The slab's 4 methods with dispersion span 0.08 eV, or 28% of r²SCAN+rVV10's value.", "zero_point_term_to_add_eV": {"r²SCAN+rVV10": -0.01}}, {"quantity": "saddle's energy from the gas, for a later part of the step", "definition": "The energy of the saddle less that of the reactants apart. It's negative where the saddle lies below the gas's level.", "eV": {"r²SCAN+rVV10": -0.84, "HSE06-D3(BJ)": -0.94, "rev-vdW-DF2": -0.59, "RPBE": 0.48, "ωB97M-V": -0.67}, "agreement": "The slab's 4 methods with dispersion agree on the sign, and span 0.35 eV, or 42% of r²SCAN+rVV10's value. RPBE, without dispersion, has the opposite sign to r²SCAN+rVV10.", "zero_point_term_to_add_eV": {"r²SCAN+rVV10": 0.03}}, {"quantity": "reverse barrier, for a part of the step", "definition": "The energy of the saddle less that of the path's end.", "eV": {"r²SCAN+rVV10": 1.56, "HSE06-D3(BJ)": 1.7, "rev-vdW-DF2": 1.31, "RPBE": 1.32, "ωB97M-V": 1.8}, "agreement": "The slab's 4 methods with dispersion span 0.49 eV, or 31% of r²SCAN+rVV10's value.", "zero_point_term_to_add_eV": {"r²SCAN+rVV10": -0.03}}, {"quantity": "largest rise, for a later part of the step", "definition": "Each method's own largest rise from one state to a later one, between the reactants and the products, among the states that it calculated. In r²SCAN+rVV10 it's from the path's start to the saddle.", "eV": {"r²SCAN+rVV10": 0.29, "HSE06-D3(BJ)": 0.34, "rev-vdW-DF2": 0.29, "RPBE": 0.48, "ωB97M-V": 0.37}, "agreement": "The slab's 4 methods with dispersion span 0.08 eV, or 28% of r²SCAN+rVV10's value.", "zero_point_term_to_add_eV": {"r²SCAN+rVV10": -0.01}}, {"quantity": "adsorption energy", "definition": "The energy of the path's start less that of the reactants apart. It's negative where the gas binds. That state is a chemically bound adduct, with S121–O110 formed. Only places near the reacting sites were searched.", "eV": {"r²SCAN+rVV10": -1.13, "HSE06-D3(BJ)": -1.28, "rev-vdW-DF2": -0.88, "RPBE": 0.13, "ωB97M-V": -1.04}, "agreement": "The slab's 4 methods with dispersion agree on the sign, and span 0.40 eV, or 35% of r²SCAN+rVV10's value. RPBE, without dispersion, has the opposite sign to r²SCAN+rVV10.", "zero_point_term_to_add_eV": {"r²SCAN+rVV10": 0.04}}, {"quantity": "reaction energy", "definition": "The energy of the path's end less that of the reactants apart. It's negative where the step releases energy. The product is the minimum in which this path ends, and may not be the lowest.", "eV": {"r²SCAN+rVV10": -2.4, "HSE06-D3(BJ)": -2.64, "rev-vdW-DF2": -1.9, "RPBE": -0.84, "ωB97M-V": -2.47}, "agreement": "The slab's 4 methods with dispersion agree on the sign, and span 0.74 eV, or 31% of r²SCAN+rVV10's value. RPBE, without dispersion, has the same sign as r²SCAN+rVV10.", "zero_point_term_to_add_eV": {"r²SCAN+rVV10": 0.06}}, {"quantity": "reaction energy to the lowest product found", "definition": "The same equation's energy, to the lowest product of a separate search over sites and conformers, which a learned potential proposed and DFT relaxed. No path to that product was calculated. This case's series take this value. Its route or site: S goes to a bridging O that isn't bonded to that Y atom. In it Y106 is bonded to O115, O80, O109, O111 and O88; O112 is bonded to S121, Y98, Y101 and Y94; S121 is bonded to O123, O122, O112, Cl124, Y101 and Y94; Cl125 is bonded to Y103, Y99 and Y97. In that product the ligand is mainly on another metal atom than the reacting one.", "eV": {"r²SCAN+rVV10": -4.51, "HSE06-D3(BJ)": -4.74, "rev-vdW-DF2": -3.98, "RPBE": -3.11, "ωB97M-V": -4.71}, "agreement": "The slab's 4 methods with dispersion agree on the sign, and span 0.76 eV, or 17% of r²SCAN+rVV10's value. RPBE, without dispersion, has the same sign as r²SCAN+rVV10."}], "rate_constants": {"about": "log₁₀ of rates in s⁻¹ over one saddle at one site, by harmonic transition-state theory. Each takes its method's energies, and r²SCAN+rVV10's quantum vibrations of the atoms that the zero-point terms cover, with those under 50 cm⁻¹ raised to that. The spread is that of the methods with dispersion. It isn't the whole error, since tunnelling, other paths, anharmonic motion and the other atoms' entropy are left out. None is given where a barrier is too low for the theory, or from a molecule that the method binds by under 3kT. They haven't been checked against measurements, and aren't rates of growth or etching.", "tables": [{"of": "From the gas over the saddle. It's for a free site and an ideal gas at 1 Torr, and holds while adsorbed molecules mostly desorb again. None is given where they would mostly fill the site. That saddle is only a later part's, and an earlier one may lie higher.", "rates": [{"celsius": 350, "log10_per_second": {"r²SCAN+rVV10": null, "HSE06-D3(BJ)": null, "rev-vdW-DF2": 4.6, "RPBE": -4.1, "ωB97M-V": null}}]}, {"of": "From the path's start over the saddle. The molecule can desorb instead, so this doesn't rank gases by how readily they react. That saddle is only a later part's, and an earlier one may lie higher.", "rates": [{"celsius": 150, "log10_per_second": {"r²SCAN+rVV10": 9.5, "HSE06-D3(BJ)": 8.9, "rev-vdW-DF2": 9.4, "RPBE": null, "ωB97M-V": 8.6}, "spread_in_decades": 0.9}, {"celsius": 250, "log10_per_second": {"r²SCAN+rVV10": 10.2, "HSE06-D3(BJ)": 9.6, "rev-vdW-DF2": 10.1, "RPBE": null, "ωB97M-V": 9.4}, "spread_in_decades": 0.8}, {"celsius": 350, "log10_per_second": {"r²SCAN+rVV10": 10.6, "HSE06-D3(BJ)": 10.2, "rev-vdW-DF2": 10.6, "RPBE": null, "ωB97M-V": 10.0}, "spread_in_decades": 0.6}]}, {"of": "Backwards from the path's end over the saddle. That saddle is only a later part's, and an earlier one may lie higher.", "rates": [{"celsius": 150, "log10_per_second": {"r²SCAN+rVV10": -5.9, "HSE06-D3(BJ)": -7.6, "rev-vdW-DF2": -2.9, "RPBE": -3.0, "ωB97M-V": -8.7}, "spread_in_decades": 5.8}, {"celsius": 250, "log10_per_second": {"r²SCAN+rVV10": -2.4, "HSE06-D3(BJ)": -3.7, "rev-vdW-DF2": 0.0, "RPBE": 0.0, "ωB97M-V": -4.7}, "spread_in_decades": 4.7}, {"celsius": 350, "log10_per_second": {"r²SCAN+rVV10": 0.0, "HSE06-D3(BJ)": -1.1, "rev-vdW-DF2": 2.0, "RPBE": 2.0, "ωB97M-V": -1.9}, "spread_in_decades": 3.9}]}]}, "states": {"about": "All of these are r²SCAN+rVV10's, unless a key names another method. An atom's number is its place in the cell, and a bonded neighbour is any atom within about 1.3 times the sum of the covalent radii, which at a saddle can be a mere contact. Energies count from the surface before the step, with any arriving gas far away. An imaginary wavenumber is from DFT's curvature along a direction that the optimiser's model gave, so its size is a lower limit. Stiff vibrations are the harmonic ones above 1300 cm⁻¹, of the atoms around the reacting bonds alone. A slab's gap and edges are those of the whole thin slab at its k-points, surface states and underside included, so they aren't the material's own. Where a molecule has no bound empty level, its LUMO is a state of its box. The dipole is the whole cell's, and is positive where its positive end is on top. A bond is called parted once it's over a fifth longer than at first, so its atoms can still be bonded neighbours.", "in_order": [{"state": "the surface before the step", "is": "a minimum", "bonded_neighbours_Å": {"Y106": "O115 2.18, O80 2.20, O111 2.24, O109 2.24, O88 2.40", "O110": "Y102 2.23, Y104 2.24, Y107 2.24"}, "bader_charges_e": {"Y106": 2.19, "O110": -1.48}, "gap_eV": {"r²SCAN+rVV10": 3.51, "HSE06-D3(BJ)": 4.38}, "band_edges_from_the_vacuum_eV": {"r²SCAN+rVV10": {"highest_filled": -5.7, "lowest_empty": -2.19}, "HSE06-D3(BJ)": {"highest_filled": -6.37, "lowest_empty": -1.99}}, "dipole_e_Å": 0.0}, {"state": "the arriving gas", "is": "a molecule of SO₂Cl₂", "lengths_Å": {"S121–Cl125": 2.03}, "stiff_vibrations_per_cm": [1442], "bonded_neighbours_Å": {"S121": "O123 1.42, O122 1.42, Cl125 2.03, Cl124 2.03", "Cl125": "S121 2.03"}, "bader_charges_e": {"S121": 2.97, "Cl125": -0.21}, "homo_lumo_gap_eV": {"r²SCAN+rVV10": 4.77, "HSE06-D3(BJ)": 5.97}}, {"state": "the path's start", "is": "a minimum", "energy_eV": -1.13, "lengths_Å": {"Cl125–Y106": 4.7, "S121–O110": 1.68, "S121–Cl125": 2.2}, "bonded_neighbours_Å": {"Y106": "O115 2.17, O80 2.20, O111 2.23, O109 2.24, O88 2.40", "O110": "S121 1.68, Y107 2.37, Y104 2.46, Y102 2.52", "S121": "O122 1.47, O123 1.47, O110 1.68, Cl125 2.20, Cl124 2.25, Y102 3.22, Y104 3.22", "Cl125": "S121 2.20, Y107 2.81"}, "bader_charges_e": {"Y106": 2.2, "O110": -1.34, "S121": 3.03, "Cl125": -0.33, "sum over the atoms from the gas": -0.34}, "gap_eV": {"r²SCAN+rVV10": 2.17, "HSE06-D3(BJ)": 3.22}, "dipole_e_Å": -1.02, "other_bonds_since_the_reactants": "Y102–S121, Y102–O123, Y104–S121, Y104–O122 and Y107–Cl125 formed"}, {"state": "the saddle", "is": "a saddle", "energy_eV": -0.84, "lengths_Å": {"Cl125–Y106": 3.67, "S121–O110": 1.61, "S121–Cl125": 2.63}, "angles_deg": {"S121–Cl125–Y106": 114, "Cl125–S121–O110": 77}, "imaginary_wavenumber_per_cm": 127, "bonded_neighbours_Å": {"Y106": "O115 2.18, O80 2.20, O109 2.23, O111 2.23, O88 2.44", "O110": "S121 1.61, Y107 2.43, Y104 2.50, Y102 2.51", "S121": "O122 1.45, O123 1.47, O110 1.61, Cl124 2.17, Y102 3.18, Y104 3.21", "Cl125": "Y107 2.77"}, "bader_charges_e": {"Y106": 2.21, "O110": -1.36, "S121": 3.15, "Cl125": -0.58, "sum over the atoms from the gas": -0.36}, "gap_eV": {"r²SCAN+rVV10": 1.37, "HSE06-D3(BJ)": 2.29}, "dipole_e_Å": -0.84, "other_bonds_since_the_reactants": "Y102–S121, Y102–O123, Y104–S121, Y104–O122 and Y107–Cl125 formed"}, {"state": "the path's end", "is": "a minimum", "energy_eV": -2.4, "lengths_Å": {"Cl125–Y106": 2.9, "S121–O110": 1.5, "S121–Cl125": 3.42}, "stiff_vibrations_per_cm": [1395], "bonded_neighbours_Å": {"Y106": "O115 2.19, O111 2.20, O80 2.25, O109 2.29, O88 2.45, Cl125 2.90", "O110": "S121 1.50, Y102 2.40, Y107 2.79, Y104 2.81", "S121": "O122 1.41, O123 1.46, O110 1.50, Cl124 2.09, Y102 3.00", "Cl125": "Y104 2.87, Y106 2.90, Y107 3.26"}, "bader_charges_e": {"Y106": 2.21, "O110": -1.44, "S121": 3.56, "Cl125": -0.8, "sum over the atoms from the gas": -0.25}, "gap_eV": {"r²SCAN+rVV10": 3.2, "HSE06-D3(BJ)": 4.25}, "dipole_e_Å": -0.64, "other_bonds_since_the_reactants": "Y102–S121, Y102–O123, Y104–Cl125, Y107–Cl124 and Y107–Cl125 formed, and Y104–O110 and Y107–O110 parted"}]}, "structures": {"about": "Positions in Å of the reacting groups and the atoms that hold them, with the vacuum along +z. The minima and saddles are r²SCAN+rVV10's. The slab is periodic in its plane, so two bonded atoms may be printed a cell apart.", "the path's start": "O80 9.29 3.36 11.05; O88 9.48 0.74 12.38; Y102 3.69 6.56 13.08; Y104 7.80 6.68 13.30; Y106 9.37 2.99 13.22; Y107 5.37 3.20 13.26; O109 7.30 2.18 13.52; O110 5.78 5.44 13.93; O111 9.43 5.19 13.56; O115 11.38 2.34 13.70; S121 5.64 5.87 15.54; O122 6.91 6.60 15.58; O123 4.27 6.41 15.40; Cl124 5.47 6.08 17.78; Cl125 5.66 3.73 16.01", "the saddle": "O80 9.30 3.36 11.06; O88 9.50 0.71 12.37; Y102 3.65 6.57 13.06; Y104 7.82 6.71 13.31; Y106 9.34 2.99 13.22; Y107 5.39 3.19 13.30; O109 7.29 2.12 13.24; O110 5.73 5.50 13.98; O111 9.42 5.19 13.55; O115 11.37 2.35 13.69; S121 5.59 5.97 15.50; O122 6.75 6.83 15.65; O123 4.21 6.49 15.41; Cl124 5.29 5.47 17.60; Cl125 6.71 3.60 15.71", "the path's end": "O80 9.27 3.30 11.02; O88 9.48 0.71 12.40; Y102 3.57 6.62 12.98; Y104 7.90 6.61 13.30; Y106 9.33 3.00 13.25; Y107 5.41 3.24 13.33; O109 7.23 2.10 13.38; O110 5.40 5.84 14.33; O111 9.59 5.18 13.10; O115 11.38 2.35 13.70; S121 4.71 5.91 15.66; O122 5.42 6.55 16.70; O123 3.32 6.27 15.42; Cl124 4.53 3.89 16.16; Cl125 7.77 4.46 15.21"}, "notes_on_the_results": {"doubts": ["One of the potential's lowest adsorbed complexes reacted as DFT relaxed it, by this step or another, so there may be a way with no barrier.", "The bond S121–O110 is already made at the path's start, so the reagent is chemically bound there. No saddle was located for that bond's forming."]}, "run_times": ["search for a molecule's low forms with the learned potential OrbMol-v2 (5 atoms): 14 s on 8 vCPUs (AMD EPYC).", "search for the step's paths with the learned potential PET-MAD and D3(BJ) (125 atoms): 15,047 s on 16 vCPUs (AMD EPYC).", "r²SCAN+rVV10 relaxation, with the learned potential PET-MAD choosing the steps, 8 runs (120 to 125 atoms): 88 to 511 s each on 16 vCPUs (AMD EPYC, Intel Xeon).", "r²SCAN+rVV10 single point, with a search for lower electronic states, 11 runs (120 to 125 atoms): 124 to 264 s each on 16 vCPUs (AMD EPYC, AMD EPYC 9755, Intel Xeon).", "r²SCAN+rVV10 relaxation of a molecule in the DFT code, with the learned potential PET-MAD choosing the steps (5 atoms): 28 s on 8 vCPUs (AMD EPYC).", "r²SCAN+rVV10 single point of a molecule in the DFT code, with a search for lower electronic states (5 atoms): 22 s on 8 vCPUs (AMD EPYC).", "r²SCAN+rVV10 search for saddles and their ends in the DFT code, with the learned potential PET-MAD choosing the steps, 2 runs (125 atoms): 434 to 1,527 s each on 16 vCPUs (AMD EPYC, Intel Xeon).", "search for the lowest product with the learned potential PET-MAD and D3(BJ) (125 atoms): 660 s on 16 vCPUs (AMD EPYC).", "rev-vdW-DF2 single point, with a search for lower electronic states, 2 runs (120 to 125 atoms): 100 to 116 s each on 16 vCPUs (AMD EPYC, Intel Xeon).", "RPBE single point, with a search for lower electronic states, 2 runs (120 to 125 atoms): 59 to 94 s each on 16 vCPUs (AMD EPYC 9755, Intel Xeon).", "HSE06-D3(BJ) single point, with a search for lower electronic states, 2 runs (120 to 125 atoms): 19 to 20 s each on one H100.", "ωB97M-V single point, with a search for lower electronic states, 2 runs (120 to 125 atoms): 40 to 72 s each on one H100.", "rev-vdW-DF2 single point of a molecule in the DFT code, with a search for lower electronic states (5 atoms): 23 s on 8 vCPUs (AMD EPYC).", "RPBE single point of a molecule in the DFT code, with a search for lower electronic states (5 atoms): 12 s on 8 vCPUs (AMD EPYC).", "HSE06-D3(BJ) single point of a molecule in the DFT code, with a search for lower electronic states (5 atoms): 20 s on 8 vCPUs (AMD EPYC).", "ωB97M-V single point of a molecule in the DFT code, with a search for lower electronic states (5 atoms): 39 s on 8 vCPUs (AMD EPYC).", "rev-vdW-DF2 single points on 3 structures in the DFT code, with a search for lower electronic states (125 atoms): 207 s on 16 vCPUs (AMD EPYC).", "RPBE single points on 3 structures in the DFT code, with a search for lower electronic states (125 atoms): 159 s on 16 vCPUs (AMD EPYC).", "HSE06-D3(BJ) single points on 3 structures in the DFT code, with a search for lower electronic states (125 atoms): 60 s on one H100.", "ωB97M-V single points on 3 structures in the DFT code, with a search for lower electronic states (125 atoms): 164 s on one H100.", "r²SCAN+rVV10 force constants by finite differences in the DFT code, 4 runs (120 to 125 atoms): 777 to 2,096 s each on 16 vCPUs (AMD EPYC, Intel Xeon).", "r²SCAN+rVV10 force constants by finite differences in the DFT code (5 atoms): 74 s on 8 vCPUs (AMD EPYC)."]}